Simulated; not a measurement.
{"formula": "V6RhSn", "space_group": "Pm-3", "property": "plasma frequency and Fermi velocity", "method": {"name": "r²SCAN", "program": "The DFT code and BoltzTraP2 26.3.1", "known_error": "In our tests on 28 metals, its plasma frequencies missed the measured ones by 13% in the median and were mostly too high, most of all in the magnets Fe and FeSn, at 1.7 and 2.6 times the measured."}, "notes": ["BoltzTraP2 interpolated the bands from 892 irreducible k-points. The sums over the Fermi surface are at 300 K, without spin–orbit coupling. The plasma frequency is Drude's, unscreened. All electrons are taken to have one mean free path λ, which isn't calculated. Correlations that make electrons heavier are left out.", "These are the figures of the magnetic order that is given, and can change much with that order."], "caution": "The crystal's structure or ground state is in some doubt; see the notes after the results.", "structure": {"cell": {"a": 4.85}, "sites": [["V", "6f", 0.2388, 0, 0.5], ["Rh", "1a", 0, 0, 0], ["Sn", "1b", 0.5, 0.5, 0.5]], "relaxed_in": "r²SCAN", "starting_structure": "a calculated one from the Open Quantum Materials Database"}, "values": {"plasma_frequency_eV": 2.43, "rms_fermi_velocity_1e5_m_per_s": 1.87, "resistivity_times_mean_free_path_1e-16_ohm_m2": 17.2}, "ground_state": {"method": "r²SCAN", "program": "dft", "energy_above_hull_meV_per_atom": 75, "magnetic_order": "antiferromagnetic", "kind_of_order_is_decided_in_this_method": false}, "notes_on_the_results": {"notes": ["On their own k-mesh, these sums have 0.92 states per eV and atom at the Fermi level.", "The remaining notes are on the crystal's structure and ground state.", "The magnetic order is undecided, since the lowest states are too close to rank with confidence. DFT often gives a metal weak moments that the real one lacks, so this one's may not be real."]}, "run_times": {"this_property": ["r²SCAN single point with band energies, 6 runs (8 atoms, 864 k-points, spin-polarised): from 29 s (bands at 120 k-points) to 44 s (bands at 446 k-points) on 16 vCPUs (AMD EPYC), summing to 3.8 min.", "BoltzTraP2, band interpolation and Boltzmann transport, 3 runs (8 atoms, 12 bands): from 5 s (120 irreducible k-points) to 10 s (892 irreducible k-points) on 4 vCPUs (AMD EPYC), summing to 20 s.", "Together these used 62 vCPU-minutes."]}}